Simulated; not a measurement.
{"formula": "Ag6AtCl5", "space_group": "C2/m", "property": "electric field gradients and quadrupole couplings", "method": {"name": "r²SCAN", "program": "dft", "known_error": "In our tests on 74 crystals, 83 quadrupole couplings of various elements lay typically 10% from the measured ones, and within 25% four times in five, though small ones can be far off."}, "notes": ["The gradients are for atoms at rest. Vzz is the tensor's principal value of largest size. A coupling is the size of eQVzz/h, for the isotope's tabulated quadrupole moment Q (Stone, IAEA, INDC(NDS)-0833, 2021). A site's number counts its element's sites in the structure's order.", "Spin–orbit coupling is left out, which can move the gradients at and beside At. In our tests it moved some heavy elements' by next to nothing, and Bi's in Bi₂Se₃ by over half.", "We haven't compared a gradient at At with measurement, so the known error doesn't cover it.", "The remaining notes are on the crystal's structure and ground state.", "Nearly all the compounds of At from which the hull is built are copies of like elements' compounds, so a missing competing phase is likelier than usual.", "Spin–orbit coupling, left out unless a result names it, is strong in At. In our r²SCAN tests it raised four astatides' formation energies by 0.2 eV per At atom, lowered KAtF₄'s by as much, and narrowed the astatides' gaps by up to 0.9 eV.", "r²SCAN puts Cu's and Ag's filled d levels too high, so such a compound's gap is typically 1 to 2 eV too narrow, and can close.", "With spin–orbit coupling a gap in r²SCAN is usually too narrow, so it needn't be nearer the real one than the gap without."], "caution": "Some of these results are doubtful; see the notes after them.", "values": {"sites": {"Ag1": {"Vzz_1e21_V_per_m2": -2.58, "asymmetry": 0.14}, "Ag2": {"Vzz_1e21_V_per_m2": -2.72, "asymmetry": 0.11}, "At": {"Vzz_1e21_V_per_m2": -2.79, "asymmetry": 0.31}, "Cl1": {"Vzz_1e21_V_per_m2": 4.25, "asymmetry": 0.88, "Vzz_axis": "towards a neighbouring Ag", "isotope": "35Cl", "quadrupole_coupling_size_MHz": 8.4, "highest_NQR_line_MHz": 4.71}, "Cl2": {"Vzz_1e21_V_per_m2": 2.01, "asymmetry": 0.19, "Vzz_axis": "at 54° to its shortest bond (to Ag)", "isotope": "35Cl", "quadrupole_coupling_size_MHz": 3.97, "highest_NQR_line_MHz": 1.99}, "Cl3": {"Vzz_1e21_V_per_m2": -2.51, "asymmetry": 0.34, "Vzz_axis": "at 76° to its shortest bond (to Ag)", "isotope": "35Cl", "quadrupole_coupling_size_MHz": 4.97, "highest_NQR_line_MHz": 2.53}}}, "structure": {"cell": {"a": 6.975, "b": 12.049, "c": 6.948, "beta": 109.34}, "sites": [["Ag", "4i", 0.2684, 0, 0.7386], ["Ag", "8j", 0.2364, 0.3217, 0.7436], ["At", "2a", 0, 0, 0], ["Cl", "2d", 0, 0.5, 0.5], ["Cl", "4g", 0, 0.3348, 0], ["Cl", "4h", 0, 0.169, 0.5]], "relaxed_in": "r²SCAN", "starting_structure": "a guess, made by putting other elements into another crystal's structure, with its cell estimated from like compounds, by learned potentials and a fit to DFT's volumes"}, "ground_state": {"method": "r²SCAN", "program": "dft", "energy_above_hull_meV_per_atom": 21, "magnetic_order": "none"}, "notes_on_the_results": {"notes": ["By Löwdin's projections, Cl1's p orbital along the axis of Vzz holds 1.84 electrons, and the two across it 1.89 each on average; Cl2's p orbital along the axis of Vzz holds 1.86 electrons, and the two across it 1.88 each on average; Cl3's p orbital along the axis of Vzz holds 1.89 electrons, and the two across it 1.86 each on average. These counts move charge from anions to cations, so they compare only between sites with like neighbours, and to about 0.03 electron. In our tests an imbalance of under 0.2 electron followed the gradient poorly.", "Where the asymmetry is near 1, Vzz's sign and axis say little."]}, "run_times": {"this_property": ["r²SCAN single point with electric field gradients (12 atoms, 135 k-points): 38 s on 4 vCPUs (Intel Xeon).", "r²SCAN single point (12 atoms, 135 k-points): 58 s on 4 vCPUs (Intel Xeon).", "Together these used 6.4 vCPU-minutes."]}}